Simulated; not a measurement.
{"formula": "CuAgAl", "space_group": "I4mm", "property": "Bader charges", "method": {"name": "r²SCAN, with Bader's analysis of the density", "program": "our DFT code", "known_error": "In our tests on over 100 crystals, our DFT code's and VASP's mean charges of an element differed by 0.01 e in the median, and by about 0.3 e at most, in perchlorates, where our DFT code's match a calculation with all the electrons."}, "notes": ["A Bader charge is not an oxidation state: in a salt it's usually smaller, and in an alloy it also counts how the atoms share the space.", "Our own script averages the atoms' charges, and gives any maximum of the density on a bond between two like atoms of a non-metal or metalloid to those atoms.", "Electrons between the atoms, as in an electride, count as an atom's unless the density has a maximum there."], "structure": {"cell": {"a": 3.125, "c": 8.796}, "sites": [["Cu", "2a", 0, 0, 0], ["Ag", "2a", 0, 0, 0.3219], ["Al", "2a", 0, 0, 0.6417]], "relaxed_in": "r²SCAN", "starting_structure": "a calculated one from the Alexandria database"}, "values": {"mean_charges_e": {"Cu": -0.7, "Ag": -0.74, "Al": 1.44}, "mean_basin_volumes_Å3": {"Cu": 15.4, "Ag": 19.0, "Al": 8.6}}, "ground_state": {"method": "r²SCAN", "program": "our DFT code", "energy_above_hull_meV_per_atom": 74, "magnetic_order": "none"}, "notes_on_the_results": {"notes": ["The remaining notes are on the crystal's structure and ground state.", "The crystal's relaxation began in space group Imm2 with 3 atoms in the primitive cell, and ended within 0.03 Å of the higher symmetry of space group I4mm."]}, "run_times": {"this_property": ["Our DFT code, r²SCAN single point with Bader charges (3 atoms, 5,400 k-points): 41 s on 4 vCPUs (AMD EPYC)."]}}